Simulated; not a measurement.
{"material": "amorphous SiO₂/largely crystalline HfO₂ with an oxide layer of 75% Ga and 25% Sc", "family": "dipole layers between amorphous silica and largely crystalline hafnia", "design": {"dopant": "Sc", "codopant": "Ga", "share": 75}, "added_cations_1e14_per_cm2": {"Ga": 5.44, "Sc": 1.81}, "method": "Learned potentials made this structure. NEP89 quenched the two films, and PET-MAD relaxed them, and then, with every mass set to 25 u, melted the middle of the stack at 5000 K, held it at 3200 K for 4.5 ps, cooled it to 1400 K in 9 ps and then to 100 K, and relaxed it. r²SCAN at 500 eV (PAW, Γ point, dipole correction) then relaxed it for up to 12 steps, towards 0.12 eV/Å. Atoms tagged 0 stayed where the potentials put them, and those tagged 2 moved as one body. The undoped stacks' and crystalline oxides' values were calculated beforehand in the DFT code, with the same PAW files. A threshold shift is the vacuum step of a blank, which is the same stack with a layer of HfO₂, less this stack's.", "check_against_measurements": "This method missed its check: for six elements, differences between mean shifts were 0.32 V off, where 0.25 was allowed and predicting no change gives 0.44. That supports a large change's direction, and not its size. The other quantities are unchecked. No measured shift was compared for Ga. Measured with Sc alone, in other stacks: −0.05 V for a whole film of its oxide, with fixed charge taken out (Adachi et al., ECS Transactions 11(4), 157, 2007).", "limits": "There is no silicon channel, gate metal or fixed charge, and the layer was put at the interface by hand. The potentials have no explicit long-range electrostatics. PET-MAD's energies favour large dipoles more than r²SCAN's do, so it probably exaggerates differences between layers. The slab's free faces can set its gap. The melt's height is fixed by an assumed volume for each oxide, which the added thickness mostly repeats.", "note": "This is one small glass. Its step scatters from glass to glass by 0.6 to 1.2 V, depending on the layer, so only the mean of many is a prediction. A state's shares are as the DFT code divides it among the atoms, and another division would give other shares.", "zero_of_the_shifts": "The blank only adds HfO₂ to HfO₂, which should shift nothing, yet its vacuum step lies 0.26 ± 0.05 V from that of the stack with no layer, for an unknown cause. So the zero of these shifts is unsure by about that much, and those from the blank were mostly more negative than the measured ones.", "threshold_shift_of_all_cells_V": {"mean": 0.043, "standard_error": 0.068, "cells": 127, "mean_from_the_stack_with_no_layer": 0.308}, "r2SCAN": {"vacuum_step_hafnia_less_silica_eV": -0.724, "slab_gap_eV": 3.79, "highest_filled_state_shares": {"O": 0.95, "Si": 0.0, "Hf": 0.05, "Ga": 0.0, "Sc": 0.0}, "lowest_empty_state_shares": {"O": 0.55, "Si": 0.04, "Hf": 0.03, "Ga": 0.32, "Sc": 0.05}, "threshold_shift_V": -0.303, "largest_force_left_eV_per_angstrom": 0.094, "dopants": {"Ga": {"effective_coordination_number": 3.86, "oxygen_bond_angstrom": 1.839, "share_of_its_oxygens_on_Si": 0.39, "share_of_its_oxygens_on_Hf": 0.56}, "Sc": {"effective_coordination_number": 4.9, "oxygen_bond_angstrom": 2.065, "share_of_its_oxygens_on_Si": 0.27, "share_of_its_oxygens_on_Hf": 0.45}}, "Si_O_Si_bridges": 43, "oxygens_on_one_Si": 10, "O_O_bonds": 0}, "structure_from_the_learned_potentials": {"cell_angstrom": [10.5, 10.5, 29.0], "elements": "O Si O Si O O O O O O Si O Si O O O O Si O Si O O O Si O O Si O O O O Si Si Si O O Si O Si O O O O O O O Si Si Si O Si O Si Si O Si O O O O Si O Si Si O O O O O O Si O O Hf O O O O O O O Hf O O Hf O O Hf Hf Hf Hf O O O O O Hf O O O O O Hf O Hf Hf Hf O Hf O Hf Hf O O O Hf O Hf Hf O O O O Hf O O O O O O Hf O O Hf O O Hf O O Hf Hf O O O O O O Ga O Sc Ga Ga Ga O O O O O Sc O O O Ga Ga", "tags": "10001100010110110101101110011001111100011100111000100111100001000000010011211212221112221112221121211221212112211211211221221222211222112112221111111111111111111111", "positions_angstrom": [[1.23, 3.521, 10.232], [8.499, 0.38, 6.707], [6.005, 5.307, 8.299], [9.253, 5.872, 7.242], [5.827, 2.572, 11.954], [7.092, 3.682, 9.999], [2.183, 1.842, 8.488], [8.112, 10.235, 8.15], [0.698, 2.908, 6.567], [6.672, 9.191, 10.007], [9.8, 2.844, 7.414], [9.359, 5.408, 10.898], [0.986, 2.067, 9.58], [5.594, 0.103, 7.681], [2.038, 5.705, 11.425], [9.022, 10.004, 11.245], [1.512, 9.627, 8.156], [7.669, 9.099, 11.305], [10.091, 1.973, 8.751], [9.404, 6.81, 10.135], [4.523, 4.09, 10.191], [7.318, 10.379, 5.695], [6.517, 1.132, 9.877], [4.622, 3.7, 11.786], [7.009, 9.428, 12.747], [7.854, 5.862, 6.41], [1.434, 7.113, 6.393], [2.002, 8.04, 12.668], [2.76, 8.097, 10.132], [1.994, 0.681, 6.127], [9.397, 4.352, 7.781], [1.78, 7.301, 11.193], [9.684, 0.942, 11.545], [1.795, 4.098, 11.631], [1.348, 4.724, 16.252], [6.584, 0.885, 14.747], [5.011, 2.874, 6.492], [5.503, 6.865, 6.192], [4.252, 7.87, 6.2], [8.234, 7.554, 11.157], [3.849, 6.941, 14.578], [0.622, 1.018, 10.771], [9.069, 6.907, 8.505], [4.816, 9.271, 5.484], [0.301, 7.557, 10.544], [6.967, 5.749, 14.041], [7.011, 1.578, 16.156], [2.5, 8.381, 8.548], [2.096, 2.129, 6.883], [8.59, 2.023, 6.685], [6.428, 9.789, 14.262], [5.71, 4.23, 5.911], [5.738, 3.947, 9.175], [10.21, 2.886, 13.645], [7.765, 3.023, 16.017], [7.016, 2.307, 10.844], [0.784, 3.784, 12.845], [1.685, 7.072, 8.012], [0.053, 6.23, 6.274], [9.991, 10.393, 6.401], [1.025, 9.971, 6.626], [4.868, 4.992, 12.654], [6.66, 10.376, 8.862], [6.28, 5.552, 6.698], [3.852, 8.416, 7.666], [5.303, 1.534, 5.61], [3.381, 3.003, 6.458], [5.571, 2.79, 8.037], [1.128, 8.597, 5.798], [10.024, 1.355, 13.073], [5.718, 0.02, 6.057], [2.946, 6.941, 5.707], [5.89, 2.013, 17.261], [7.78, 8.879, 17.329], [6.508, 9.163, 21.696], [6.135, 7.655, 17.595], [9.775, 8.326, 17.599], [6.505, 3.916, 21.698], [8.688, 5.43, 16.267], [8.258, 3.59, 23.509], [8.257, 8.842, 23.509], [4.755, 5.031, 21.991], [1.201, 10.497, 19.893], [1.243, 2.485, 19.687], [10.109, 1.202, 19.394], [10.006, 9.164, 21.693], [1.264, 1.148, 23.456], [8.256, 10.279, 21.983], [1.374, 3.95, 18.272], [2.949, 1.265, 19.339], [8.424, 4.206, 18.136], [10.009, 1.19, 21.502], [4.758, 1.148, 23.455], [3.004, 3.918, 21.698], [3.185, 7.715, 17.511], [8.304, 0.668, 16.693], [4.758, 10.278, 21.984], [4.682, 10.463, 19.85], [1.255, 3.588, 23.516], [4.586, 4.73, 15.887], [2.935, 2.675, 17.806], [6.507, 6.441, 21.506], [3.006, 7.694, 23.088], [8.001, 7.849, 19.289], [3.006, 2.441, 23.083], [4.733, 3.794, 17.973], [10.007, 2.444, 23.084], [4.82, 2.466, 19.512], [1.337, 8.962, 17.43], [1.252, 8.841, 23.51], [1.256, 5.029, 21.991], [9.825, 7.041, 19.43], [1.05, 7.284, 15.971], [3.009, 1.194, 21.496], [8.361, 0.128, 19.835], [2.98, 6.593, 19.445], [4.752, 3.588, 23.512], [6.391, 6.491, 19.332], [4.66, 9.075, 18.271], [10.01, 3.913, 21.697], [8.25, 1.151, 23.453], [10.176, 5.495, 18.18], [1.263, 6.401, 23.46], [1.255, 10.28, 21.983], [8.272, 5.379, 19.826], [3.011, 6.444, 21.504], [3.005, 9.169, 21.701], [10.006, 6.44, 21.506], [8.258, 6.4, 23.462], [10.069, 2.842, 17.824], [6.502, 1.229, 19.353], [6.505, 1.191, 21.497], [4.758, 8.838, 23.509], [6.508, 7.692, 23.088], [0.085, 2.571, 15.158], [6.521, 4.876, 17.981], [10.007, 7.696, 23.085], [4.75, 5.217, 19.818], [4.689, 7.763, 19.746], [6.505, 2.443, 23.081], [8.258, 5.03, 21.989], [4.757, 6.398, 23.466], [4.835, 9.61, 14.149], [6.384, 10.15, 18.004], [1.248, 7.808, 19.177], [7.977, 2.596, 19.212], [3.125, 5.169, 18.013], [10.426, 5.871, 16.279], [0.32, 0.315, 17.515], [2.951, 6.02, 16.184], [0.759, 8.028, 14.193], [3.361, 8.64, 14.08], [5.13, 5.59, 14.327], [7.242, 8.929, 15.371], [8.92, 3.935, 13.549], [8.527, 2.044, 11.274], [1.849, 9.335, 14.948], [2.984, 10.228, 17.9], [8.662, 5.92, 12.678], [1.457, 5.217, 19.909], [9.895, 6.995, 13.725], [3.102, 3.212, 12.057], [7.853, 4.474, 14.968], [9.972, 1.521, 16.435]]}, "structure_after_r2SCAN": {"cell_angstrom": [10.5, 10.5, 29.0], "elements": "O Si O Si O O O O O O Si O Si O O O O Si O Si O O O Si O O Si O O O O Si Si Si O O Si O Si O O O O O O O Si Si Si O Si O Si Si O Si O O O O Si O Si Si O O O O O O Si O O Hf O O O O O O O Hf O O Hf O O Hf Hf Hf Hf O O O O O Hf O O O O O Hf O Hf Hf Hf O Hf O Hf Hf O O O Hf O Hf Hf O O O O Hf O O O O O O Hf O O Hf O O Hf O O Hf Hf O O O O O O Ga O Sc Ga Ga Ga O O O O O Sc O O O Ga Ga", "tags": "10001100010110110101101110011001111100011100111000100111100001000000010011211212221112221112221121211221212112211211211221221222211222112112221111111111111111111111", "positions_angstrom": [[1.255, 3.429, 10.285], [8.499, 0.38, 6.707], [6.005, 5.307, 8.299], [9.253, 5.872, 7.242], [5.849, 2.56, 11.957], [7.085, 3.663, 10.005], [2.183, 1.842, 8.488], [8.112, 10.235, 8.15], [0.698, 2.908, 6.567], [6.65, 9.141, 9.945], [9.8, 2.844, 7.414], [9.385, 5.316, 10.829], [0.985, 2.012, 9.58], [5.594, 0.103, 7.681], [2.032, 5.653, 11.423], [8.967, 9.909, 11.199], [1.512, 9.627, 8.156], [7.633, 8.976, 11.243], [10.091, 1.973, 8.751], [9.413, 6.746, 10.126], [4.494, 4.022, 10.156], [7.318, 10.379, 5.695], [6.489, 1.107, 9.888], [4.654, 3.696, 11.759], [6.934, 9.223, 12.67], [7.854, 5.862, 6.41], [1.434, 7.113, 6.393], [2.003, 7.957, 12.676], [2.752, 8.066, 10.13], [1.994, 0.681, 6.127], [9.397, 4.352, 7.781], [1.777, 7.252, 11.188], [9.668, 0.829, 11.468], [1.812, 4.048, 11.666], [1.453, 4.325, 16.154], [6.666, 0.628, 14.643], [5.011, 2.874, 6.492], [5.503, 6.865, 6.192], [4.252, 7.87, 6.2], [8.213, 7.448, 11.094], [3.849, 6.716, 14.501], [0.607, 0.888, 10.688], [9.069, 6.907, 8.505], [4.816, 9.271, 5.484], [0.3, 7.503, 10.548], [7.036, 5.555, 14.013], [7.117, 1.28, 16.057], [2.5, 8.381, 8.548], [2.096, 2.129, 6.883], [8.59, 2.023, 6.685], [6.448, 9.539, 14.218], [5.71, 4.23, 5.911], [5.738, 3.947, 9.175], [10.234, 2.724, 13.6], [7.847, 2.734, 15.929], [7.022, 2.278, 10.841], [0.8, 3.7, 12.869], [1.685, 7.072, 8.012], [0.053, 6.23, 6.274], [9.991, 10.393, 6.401], [1.025, 9.971, 6.626], [4.98, 5.048, 12.501], [6.66, 10.376, 8.862], [6.28, 5.552, 6.698], [3.852, 8.416, 7.666], [5.303, 1.534, 5.61], [3.381, 3.003, 6.458], [5.571, 2.79, 8.037], [1.128, 8.597, 5.798], [10.054, 1.216, 12.984], [5.718, 0.02, 6.057], [2.946, 6.941, 5.707], [5.991, 1.661, 17.166], [7.881, 8.516, 17.222], [6.617, 8.757, 21.556], [6.247, 7.276, 17.455], [9.889, 7.997, 17.491], [6.615, 3.51, 21.557], [8.769, 5.136, 16.199], [8.368, 3.184, 23.368], [8.367, 8.435, 23.369], [4.865, 4.624, 21.851], [1.294, 10.071, 19.726], [1.359, 2.071, 19.559], [10.215, 0.799, 19.253], [10.116, 8.758, 21.552], [1.374, 0.742, 23.316], [8.366, 9.873, 21.842], [1.491, 3.547, 18.163], [3.069, 0.877, 19.203], [8.522, 3.828, 18.026], [10.119, 0.784, 21.361], [4.868, 0.742, 23.315], [3.113, 3.511, 21.558], [3.28, 7.344, 17.379], [8.403, 0.362, 16.579], [4.867, 9.872, 21.843], [4.796, 10.065, 19.714], [1.364, 3.182, 23.376], [4.691, 4.46, 15.73], [3.057, 2.295, 17.689], [6.616, 6.034, 21.366], [3.116, 7.288, 22.947], [8.098, 7.463, 19.149], [3.115, 2.035, 22.943], [4.836, 3.431, 17.894], [10.116, 2.038, 22.944], [4.921, 2.082, 19.405], [1.44, 8.629, 17.316], [1.362, 8.435, 23.37], [1.366, 4.622, 21.85], [9.932, 6.669, 19.309], [1.12, 6.876, 15.848], [3.118, 0.788, 21.355], [8.472, -0.279, 19.673], [3.072, 6.216, 19.311], [4.862, 3.182, 23.371], [6.497, 6.107, 19.196], [4.767, 8.683, 18.136], [10.119, 3.507, 21.557], [8.359, 0.745, 23.313], [10.292, 5.107, 18.085], [1.372, 5.994, 23.319], [1.365, 9.874, 21.842], [8.371, 5.0, 19.7], [3.121, 6.038, 21.363], [3.114, 8.762, 21.561], [10.116, 6.034, 21.366], [8.368, 5.994, 23.321], [10.166, 2.476, 17.729], [6.607, 0.844, 19.225], [6.614, 0.784, 21.357], [4.867, 8.432, 23.369], [6.617, 7.286, 22.948], [0.124, 2.338, 15.087], [6.622, 4.501, 17.847], [10.116, 7.29, 22.945], [4.861, 4.812, 19.677], [4.796, 7.363, 19.606], [6.614, 2.037, 22.941], [8.368, 4.624, 21.848], [4.866, 5.991, 23.325], [4.845, 9.386, 14.214], [6.479, 9.778, 17.867], [1.353, 7.394, 19.051], [8.068, 2.218, 19.103], [3.224, 4.794, 17.881], [10.529, 5.459, 16.203], [0.442, -0.014, 17.351], [3.022, 5.649, 16.066], [0.783, 7.758, 14.192], [3.365, 8.436, 14.111], [5.204, 5.451, 14.247], [7.298, 8.647, 15.264], [8.923, 3.733, 13.495], [8.543, 1.97, 11.209], [1.856, 9.045, 15.058], [3.106, 9.861, 17.77], [8.67, 5.732, 12.632], [1.58, 4.809, 19.782], [9.898, 6.823, 13.616], [3.149, 3.23, 12.126], [7.846, 4.23, 14.933], [10.068, 1.202, 16.313]]}, "run_times": ["melt and quench of 2 cells with the learned potential PET-MAD, 64 runs (164 atoms): 2,055 to 5,384 s each on 4 vCPUs (AMD EPYC, Intel Xeon).", "r²SCAN relaxation, 128 runs (164 atoms): 103 to 858 s each on 16 vCPUs (AMD EPYC, Intel Xeon).", "HSE06 single point, 4 runs (164 atoms): 388 to 704 s each on 16 vCPUs (AMD EPYC, Intel Xeon)."]}